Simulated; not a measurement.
{"formula": "CoN2F2", "space_group": "P-3m1", "property": "band gap and magnetic moments under pressure", "method": {"name": "r²SCAN+rVV10, from cells of slightly less and more volume with the shape and atoms relaxed, at 0 K", "program": "dft", "known_error": "In our tests of r²SCAN on nine mostly stiff crystals without moments, the gap's dE/d ln V was on average 1.0 eV from the measured one and its dE/dP 7 meV per GPa, though a soft crystal's error per GPa can be many times that, and those tests say nothing of a magnet's slopes."}, "notes": ["Its molecules, chains or layers are only weakly bound to one another, so the modulus, and any slope per GPa, is rough.", "The remaining notes are on the crystal's structure and ground state.", "Without a U, the gap in r²SCAN+rVV10 of a compound with moments on an open d shell can be several times too narrow.", "r²SCAN+rVV10 can choose the wrong magnetic order, or give one to a crystal that really has none."], "caution": "Some of these results are doubtful; see the notes after them.", "structure": {"cell": {"a": 3.197, "c": 7.674}, "sites": [["Co", "1a", 0, 0, 0], ["N", "2c", 0, 0, 0.4288], ["F", "2d", "1/3", "2/3", 0.1176]], "relaxed_in": "r²SCAN+rVV10", "starting_structure": "a calculated one from the Alexandria database"}, "values": {"gap_slope_with_pressure_meV_per_GPa": 2.0, "gap_slope_with_log_volume_eV": -0.04, "least_direct_gap_slope_with_log_volume_eV": 0.03, "log_moment_slope_with_log_volume": 0.0, "hydrostatic_bulk_modulus_GPa": 20.9}, "ground_state": {"method": "r²SCAN+rVV10", "program": "dft", "energy_above_hull_meV_per_atom": 69, "band_gap_eV": 2.02, "magnetic_order": "antiferromagnetic"}, "notes_on_the_results": {"notes": ["With 2% less and more volume (steps of 0.02 in ln V), and the shape and atoms relaxed, in the same magnetic order, the pressure changes by +0.46 and −0.37 GPa, which is a bulk modulus of 20.9 GPa. Each 1% of volume changes a by 0.06% and c by 0.87%.", "The r²SCAN+rVV10 gap changes by +1 meV when squeezed and by 0 meV when stretched, so dE/d ln V is −0.04 eV and dE/dP is 2.0 meV per GPa.", "The least direct gap changes by 0 meV when squeezed and by +1 meV when stretched, so its dE/d ln V is 0.03 eV and its dE/dP is −1.6 meV per GPa.", "The integral of the spin density's size, which is 0.59 μB per atom, changes by 0.00% when squeezed and by 0.00% when stretched, so d ln m/d ln V is 0.00.", "A slope of under 1 eV in the volume is within the method's error, so even its sign is unsure.", "The remaining notes are on the crystal's structure and ground state.", "The crystal's relaxation began in space group C2/m with 5 atoms in the primitive cell, and ended within 0.03 Å of the higher symmetry of space group P-3m1."]}, "run_times": {"this_property": ["r²SCAN+rVV10 relaxation in a fixed cell, 11 runs (20 atoms, 150 k-points, spin-polarised): from 34 s (3 steps) to 59 s (4 steps) on 16 vCPUs (AMD EPYC), summing to 8.6 min.", "r²SCAN+rVV10 single point with band energies, 3 runs (20 atoms, 150 k-points, spin-polarised): from 25 s (bands at 69 k-points) to 27 s (bands at 83 k-points) on 16 vCPUs (AMD EPYC), summing to 77 s.", "Together these used 2.6 vCPU-hours."]}}